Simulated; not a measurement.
{"formula": "Sr2Pt5Ag5", "space_group": "Pmmm", "property": "relaxed structure and formation energy", "method": {"name": "r²SCAN", "program": "our DFT code", "known_error": "On alloys and other crystals with few anions or none in our tests, it missed measured formation enthalpies by 0.05 eV per atom and volumes by 1.5% on average. Its competing phases and elements may have used any of our builds. Put on one zero, their energies agreed within 0.13 meV per atom in nine of ten, but about one magnetic run in fifty ended in another state."}, "notes": ["A learned potential took the relaxation's first steps, and DFT finished it. No distortion of lower symmetry was looked for, except any that an order of spins or orbitals brings, so the crystal may be unstable against one.", "The values with spin–orbit coupling rest on a further run, with no atom moved. All the others leave it out. In our tests on six compounds, our DFT code and VASP differed by 0.01 eV per atom on average in the coupling's effect on the formation energy.", "The hull is built from a list of measured and predicted phases of these elements, in the same method. Most of those were relaxed by a learned potential and then loosely by DFT, which in a few left the potential's cell as it was.", "In our tests the cohesive energies of 22 transition metals missed by 0.4 eV per atom on average, and a compound carries its elements' errors in proportion.", "The states at the Fermi level are averaged over about 0.1 eV.", "A label such as Sr1 counts that element's sites, in the structure's order.", "The formation energy is relative to fcc Sr (ferromagnetic in r²SCAN, unlike the real metal; the moments lower that metal by about 8 meV per Sr atom), fcc Pt and fcc Ag.", "Our list of phases has no other structure of this formula, so none was compared."], "values": {"formation_energy_eV_per_atom": -0.423, "energy_above_hull_meV_per_atom": 75, "cohesive_energy_eV_per_atom": 4.29, "band_gap_eV": 0.0, "states_at_fermi_level_per_eV_per_atom": 0.31, "unenhanced_sommerfeld_coefficient_mJ_per_K2_per_mol_of_atoms": 0.73, "density_g_per_cm3": 11.8, "volume_Å3_per_atom": 19.81, "magnetic_order": "none", "formation_energy_with_spin_orbit_eV_per_atom": -0.4, "band_gap_with_spin_orbit_eV": 0.0, "states_at_fermi_level_with_spin_orbit_per_eV_per_atom": 0.34, "dimensions_of_bonding": 3, "is_polar": false, "nearest_neighbours_Å": {"Pt–Pt": 2.72, "Pt–Ag": 2.75, "Ag–Ag": 2.79, "Sr–Ag": 3.14}, "neighbours": {"Sr1": "10 Ag (2 at 3.18, 4 at 3.21 and 4 at 3.56 Å) and 8 Pt at 3.60 Å", "Sr2": "6 Ag (2 at 3.14 and 4 at 3.19 Å) and 12 Pt (8 at 3.52 and 4 at 3.56 Å)", "Pt1": "4 Pt at 2.72 Å, 4 Ag at 2.77 Å and 4 Sr at 3.56 Å [icosahedron]", "Pt2": "3 Pt (1 at 2.72, 1 at 2.73 and 1 at 2.78 Å), 5 Ag (2 at 2.75, 2 at 2.76 and 1 at 2.80 Å) and 4 Sr (2 at 3.52 and 2 at 3.60 Å) [icosahedron]", "Ag1": "4 Ag at 2.79 Å, 4 Pt at 2.80 Å and 4 Sr at 3.56 Å [icosahedron]", "Ag2": "6 Pt (4 at 2.75 and 2 at 2.77 Å), 3 Ag (2 at 3.16 and 1 at 3.20 Å) and 3 Sr (1 at 3.18 and 2 at 3.19 Å)", "Ag3": "4 Pt at 2.76 Å, 5 Ag (2 at 2.79, 2 at 3.16 and 1 at 3.28 Å) and 3 Sr (1 at 3.14 and 2 at 3.21 Å)"}, "lowest_mixture_of_other_formulas": [{"formula": "Sr3Pt8Ag", "space_group": "R3m", "share_of_atoms": 0.5, "formation_energy_eV_per_atom": -0.76, "structure_is_from": "Alexandria"}, {"formula": "Ag", "share_of_atoms": 0.375}, {"formula": "SrPt2", "space_group": "Fd-3m", "share_of_atoms": 0.125, "formation_energy_eV_per_atom": -0.946, "structure_is_from": "the Materials Project"}], "energy_above_that_mixture_meV_per_atom": 75}, "structure": {"cell": {"a": 4.513, "b": 5.514, "c": 9.555}, "sites": [["Sr", "1a", 0, 0, 0], ["Sr", "1g", 0, 0.5, 0.5], ["Pt", "1d", 0.5, 0, 0.5], ["Pt", "4v", 0.5, 0.2523, 0.2556], ["Ag", "1f", 0.5, 0.5, 0], ["Ag", "2q", 0, 0, 0.3326], ["Ag", "2r", 0, 0.5, 0.1716]], "relaxed_in": "r²SCAN", "before_relaxation": {"source": "a calculated one from the Alexandria database", "space_group": "Pmmm", "cell": {"a": 4.566, "b": 5.574, "c": 9.621}, "sites": [["Sr", "1a", 0, 0, 0], ["Sr", "1g", 0, 0.5, 0.5], ["Pt", "1d", 0.5, 0, 0.5], ["Pt", "4v", 0.5, 0.2534, 0.2569], ["Ag", "1f", 0.5, 0.5, 0], ["Ag", "2q", 0, 0, 0.332], ["Ag", "2r", 0, 0.5, 0.1721]]}}, "notes_on_the_results": {"notes": ["No lower state came from starting with parallel spins."]}, "run_times": {"relaxation_and_ground_state": ["The learned potential PET-MAD, first guess at the structure, which DFT may not use (12 atoms): 12 s on 4 vCPUs (AMD EPYC).", "Our DFT code, r²SCAN single point, 4 runs (12 atoms): from 21 s (144 k-points, light settings) to 53 s (144 k-points, spin-polarised, light settings) on 4 vCPUs (Intel Xeon), summing to 2.2 min.", "Our DFT code, r²SCAN single point (12 atoms, 378 k-points): 17 s on 16 vCPUs (Intel Xeon).", "Our DFT code, r²SCAN relaxation, 2 runs (12 atoms, 4 steps): 14 s (168 k-points) and 21 s (378 k-points) on 16 vCPUs (Intel Xeon).", "Our DFT code, r²SCAN single point with band energies (12 atoms, 180 k-points, bands at 192 k-points): 16 s on 16 vCPUs (Intel Xeon).", "Our DFT code, r²SCAN single point with density of states (12 atoms, 96 k-points, 768-point k-mesh for the density of states): 16 s on 16 vCPUs (Intel Xeon).", "Our DFT code, r²SCAN+SOC single point with density of states (12 atoms, 96 k-points, 768-point k-mesh for the density of states): 63 s on 16 vCPUs (Intel Xeon).", "Together these used 49 vCPU-minutes."]}}